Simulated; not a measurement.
{"series": "exchange with a surface group, as the face changes (reaction: Zn(C₂H₅)₂(g) + H* → ZnC₂H₅* + C₂H₆(g); crystal: InN; cover of the other sites: H)", "what_changes": "the face", "about": "These values are gathered from the members' own records, and the series may have further members that aren't given here. A pair of members is compared in the methods that have both. The methods disagree on it if two put it in opposite orders, each by more than any stated margin, and it's otherwise too close to tell if one is within that margin. Signs are counted likewise. A percentage is null where the mean size is within the margin. Agreement between methods doesn't show that they're right.", "quantities": [{"quantity": "the adsorption energy, in eV", "methods_and_checks": ["Plane-wave PAW DFT on slabs in the DFT code, with no zero-point terms. A learned potential proposed the structures, r²SCAN+rVV10 converged them, and any other method is a single point on those. This sort of step hasn't been checked against measurements. Where 17 of our saddles' energies from the gas were set against experiments, mostly for small molecules on silicon and metals, r²SCAN+rVV10 was off by 0.38 eV on average (70% of their mean size), and too low in 16. On the same structures the error was 0.30 eV (55%) in rev-vdW-DF2, 0.28 eV (51%) in RPBE. RPBE has no dispersion term, so can put a state that dispersion binds, as it does a large adsorbed molecule, far too high. The methods' agreement is therefore also counted without it."], "members": [{"member": "(0001), at a surface In atom, with one top atom in four uncovered", "r²SCAN+rVV10": -1.18, "HSE06-D3(BJ)": -1.27, "rev-vdW-DF2": -0.89, "RPBE": 0.07}, {"member": "(0001)-2×2 with N adatoms, at a surface N adatom", "note": "Its own record lists a doubt. Its barrier is out of a deeper well, in which a ligand has passed to the surface.", "r²SCAN+rVV10": -0.97, "HSE06-D3(BJ)": -1.04, "rev-vdW-DF2": -0.63, "RPBE": 0.46}], "agreement": {"margin": 0.03, "all methods but RPBE": {"on_each_member's_sign": {"agree": 2, "disagree": 0}, "on_each_pair's_order": {"agree": 1, "disagree": 0}}, "all methods": {"on_each_member's_sign": {"agree": 0, "disagree": 2}, "on_each_pair's_order": {"agree": 1, "disagree": 0}}, "HSE06-D3(BJ) against r²SCAN+rVV10": {"on_each_member's_sign": {"agree": 2, "disagree": 0}, "on_each_pair's_order": {"agree": 1, "disagree": 0}, "mean_difference": -0.08, "mean_absolute_difference_as_percent_of_the_mean_size": 7.4, "mean_absolute_difference_in_changes_between_members_as_percent_of_their_mean_size": 9.5}, "rev-vdW-DF2 against r²SCAN+rVV10": {"on_each_member's_sign": {"agree": 2, "disagree": 0}, "on_each_pair's_order": {"agree": 1, "disagree": 0}, "mean_difference": 0.315, "mean_absolute_difference_as_percent_of_the_mean_size": 29.3, "mean_absolute_difference_in_changes_between_members_as_percent_of_their_mean_size": 23.8}, "RPBE against r²SCAN+rVV10": {"on_each_member's_sign": {"agree": 0, "disagree": 2}, "on_each_pair's_order": {"agree": 1, "disagree": 0}, "mean_difference": 1.34, "mean_absolute_difference_as_percent_of_the_mean_size": 124.7, "mean_absolute_difference_in_changes_between_members_as_percent_of_their_mean_size": 85.7}}}, {"quantity": "the reaction energy, in eV", "methods_and_checks": ["Plane-wave PAW DFT on slabs in the DFT code, with no zero-point terms. A learned potential proposed the structures, r²SCAN+rVV10 converged them, and any other method is a single point on those. This sort of step hasn't been checked against measurements. Where 17 of our saddles' energies from the gas were set against experiments, mostly for small molecules on silicon and metals, r²SCAN+rVV10 was off by 0.38 eV on average (70% of their mean size), and too low in 16. On the same structures the error was 0.30 eV (55%) in rev-vdW-DF2, 0.28 eV (51%) in RPBE. RPBE has no dispersion term, so can put a state that dispersion binds, as it does a large adsorbed molecule, far too high. The methods' agreement is therefore also counted without it."], "members": [{"member": "(0001), at a surface In atom, with one top atom in four uncovered", "r²SCAN+rVV10": -1.52, "HSE06-D3(BJ)": -1.55, "rev-vdW-DF2": -1.42, "RPBE": -1.14}, {"member": "(0001)-2×2 with N adatoms, at a surface N adatom", "note": "Its own record lists a doubt. Its barrier is out of a deeper well, in which a ligand has passed to the surface.", "r²SCAN+rVV10": -0.98, "HSE06-D3(BJ)": -0.99, "rev-vdW-DF2": -0.9, "RPBE": -0.72}], "agreement": {"margin": 0.03, "all methods but RPBE": {"on_each_member's_sign": {"agree": 2, "disagree": 0}, "on_each_pair's_order": {"agree": 1, "disagree": 0}}, "all methods": {"on_each_member's_sign": {"agree": 2, "disagree": 0}, "on_each_pair's_order": {"agree": 1, "disagree": 0}}, "HSE06-D3(BJ) against r²SCAN+rVV10": {"on_each_member's_sign": {"agree": 2, "disagree": 0}, "on_each_pair's_order": {"agree": 1, "disagree": 0}, "mean_difference": -0.02, "mean_absolute_difference_as_percent_of_the_mean_size": 1.6, "mean_absolute_difference_in_changes_between_members_as_percent_of_their_mean_size": 3.7}, "rev-vdW-DF2 against r²SCAN+rVV10": {"on_each_member's_sign": {"agree": 2, "disagree": 0}, "on_each_pair's_order": {"agree": 1, "disagree": 0}, "mean_difference": 0.09, "mean_absolute_difference_as_percent_of_the_mean_size": 7.2, "mean_absolute_difference_in_changes_between_members_as_percent_of_their_mean_size": 3.7}, "RPBE against r²SCAN+rVV10": {"on_each_member's_sign": {"agree": 2, "disagree": 0}, "on_each_pair's_order": {"agree": 1, "disagree": 0}, "mean_difference": 0.32, "mean_absolute_difference_as_percent_of_the_mean_size": 25.6, "mean_absolute_difference_in_changes_between_members_as_percent_of_their_mean_size": 22.2}}}]}